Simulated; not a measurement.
{"formula": "Ca5V3O13", "space_group": "P6_3/m", "property": "Bader charges", "method": {"name": "r²SCAN, with Bader's analysis of the density", "program": "our DFT code", "known_error": "In our tests on over 100 crystals, our DFT code's and VASP's mean charges of an element differed by 0.01 e in the median, and by about 0.3 e at most, in perchlorates, where our DFT code's match a calculation with all the electrons."}, "notes": ["Sites are numbered by element in the order of the structure's list, and are given only where an element's atoms differ by 0.05 e or more.", "A Bader charge is not an oxidation state: in a salt it's usually smaller, and in an alloy it also counts how the atoms share the space.", "Our own script averages the atoms' charges, and gives any maximum of the density on a bond between two like atoms of a non-metal or metalloid to those atoms.", "The remaining notes are on the crystal's structure and ground state.", "Where the moments lie on non-metals, the gap in r²SCAN can be far narrower than a hybrid functional's.", "r²SCAN can choose the wrong magnetic order, or give one to a crystal that really has none."], "values": {"mean_charges_e": {"Ca": 1.64, "V": 2.23, "O": -1.15}, "charges_of_unlike_sites_e": {"O1": -0.83, "O2": -1.16, "O3": -1.22, "O4": -1.16}, "mean_basin_volumes_Å3": {"Ca": 12.2, "V": 7.4, "O": 16.0}}, "structure": {"cell": {"a": 9.872, "c": 6.879}, "sites": [["Ca", "4f", "1/3", "2/3", 0.0027], ["Ca", "6h", 0.2534, 0.0135, 0.25], ["V", "6h", 0.4037, 0.3733, 0.25], ["O", "2a", 0, 0, 0.25], ["O", "6h", 0.1649, 0.6642, 0.25], ["O", "6h", 0.5313, 0.1369, 0.25], ["O", "12i", 0.0884, 0.3396, 0.5545]], "relaxed_in": "r²SCAN", "starting_structure": "a calculated one from the Materials Project"}, "ground_state": {"method": "r²SCAN", "program": "our DFT code", "energy_above_hull_meV_per_atom": 9, "magnetic_order": "antiferromagnetic"}, "notes_on_the_results": {"notes": ["The remaining notes are on the crystal's structure and ground state.", "The crystal's relaxation began in space group P6_3 with 42 atoms in the primitive cell, and ended within 0.03 Å of the higher symmetry of space group P6_3/m."]}, "run_times": {"this_property": ["Our DFT code, r²SCAN single point with Bader charges (42 atoms, 96 k-points, spin-polarised): 73 s on 16 vCPUs (AMD EPYC)."]}}